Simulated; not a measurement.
{"formula": "Ta2Mn3Fe", "space_group": "P6_3/mmc", "property": "electric field gradients and quadrupole couplings", "method": {"name": "r²SCAN", "program": "dft", "known_error": "In our tests on 74 crystals, none a known magnet or with a U, 83 quadrupole couplings lay typically 10% from the measured ones, but small ones can be far off, and in four salts with nearly degenerate d orbitals Fe's Mössbauer splittings were mostly 1.6 to 3 times too large."}, "notes": ["The gradients are for atoms at rest. Vzz is the tensor's principal value of largest size. A coupling is the size of eQVzz/h, for the isotope's tabulated quadrupole moment Q (Stone, IAEA, INDC(NDS)-0833, 2021).", "Spin–orbit coupling is left out, which can move the gradients at and beside Ta. In our tests it moved some heavy elements' by next to nothing, and Bi's in Bi₂Se₃ by over half.", "The remaining notes are on the crystal's structure and ground state.", "r²SCAN puts the magnetic metals Cr, Fe and Co too low in energy beside many of their compounds, so one that has been made can seem unstable, most of all where that element is among its competing phases.", "A non-collinear magnetic order, of which none was calculated, may be lower.", "r²SCAN can give a metal moments that are too large, or that the real one lacks, and can choose the wrong order."], "caution": "Some of these results are doubtful; see the notes after them.", "values": {"sites": {"Ta": {"Vzz_1e21_V_per_m2": 2.0, "asymmetry": 0.15, "isotope": "181Ta", "quadrupole_coupling_size_MHz": 153, "highest_NQR_line_MHz": 32.8}, "Mn": {"Vzz_1e21_V_per_m2": -2.29, "asymmetry": 0.47, "Vzz_axis": "at right angles to c", "isotope": "55Mn", "quadrupole_coupling_size_MHz": 18.3, "highest_NQR_line_MHz": 5.27}, "Fe": {"Vzz_1e21_V_per_m2": -3.88, "asymmetry": 0.14}}}, "structure": {"cell": {"a": 4.877, "c": 7.911}, "sites": [["Ta", "4f", "1/3", "2/3", 0.0657], ["Mn", "6h", 0.8305, 0.661, 0.25], ["Fe", "2a", 0, 0, 0]], "relaxed_in": "r²SCAN", "starting_structure": "a guess, made by putting other elements into another crystal's structure, and relaxing or resizing it with learned potentials"}, "ground_state": {"method": "r²SCAN", "program": "dft", "energy_above_hull_meV_per_atom": 24, "magnetic_order": "antiferromagnetic"}, "notes_on_the_results": {"notes": ["By Löwdin's projections, Mn's d orbitals hold 5.84 electrons, and dxy + dx²−y² − (dxz + dyz)/2 − dz² is −0.07, with z along the axis of Vzz. These counts move charge from anions to cations, so they compare only between sites with like neighbours, and to about 0.03 electron. A positive imbalance makes Vzz more positive, but uneven p orbitals, which aren't counted, often outweigh it.", "At Ta and Fe, a coarser mesh of k-points may change the gradient by up to a quarter, or by 0.04 × 10²¹ V/m² where it is small.", "The gradients are those of the magnetic state, whose order, uneven filling of the orbitals or slight distortion can give a site a gradient or an asymmetry that the structure's symmetry forbids. Where it makes a site's atoms differ, the largest is given. Vzz runs from −2.29 to −1.06 at Mn. An NQR line leaves out the hyperfine field of that order, which would split it.", "The remaining notes are on the crystal's structure and ground state.", "In its magnetic order, a distortion strains the crystal by up to 1.1% and shifts atoms by up to 0.04 Å, which is averaged out in the structure that is given."]}, "run_times": {"this_property": ["r²SCAN single point with electric field gradients, 2 runs (24 atoms, spin-polarised): 67 s (280 k-points) and 1.9 min (600 k-points) on 16 vCPUs (AMD EPYC).", "r²SCAN single point (24 atoms, 280 k-points, spin-polarised): 66 s on 16 vCPUs (AMD EPYC).", "Together these used 66 vCPU-minutes."]}}